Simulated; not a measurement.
{"formula": "MgO", "space_group": "Fm-3m", "property": "the optical frequencies, with the atoms that move in each", "method": {"name": "lattice dynamics at Γ, starting from the crystal as relaxed in PBE", "program": "our DFT code", "run_in": "PBE", "as_run": ["Our DFT code calculated the vibrations at Γ by perturbation theory in PBE, for the relaxed crystal."], "in_general": "The harmonic frequencies at the zone centre of the primitive cell are calculated in the ground state's own method and magnetic order, for a metal or an insulator. They leave out the longitudinal shift, anharmonicity and the rest of the zone, so they can't show that a crystal is stable. Against 15 or more crystals' measurements, r²SCAN's and HSE06's highest frequency was typically 2 or 3% off, more if soft. Our DFT code gives the force constants, or VASP the forces on displaced atoms, from which our own scripts take them. The scripts impose the crystal's symmetry and the acoustic sum rule, and find the modes."}, "notes": ["Our DFT code calculated the vibrations at Γ by perturbation theory in PBE, for the relaxed crystal."], "values": {"lowest_optical_vibration_at_Γ_in_cm⁻¹": 365, "highest_vibration_at_Γ_without_the_longitudinal_shift_in_cm⁻¹": 365}, "structure": {"cell": {"a": 4.254}, "sites": [["Mg", "4a", 0, 0, 0], ["O", "4b", 0.5, 0.5, 0.5]], "relaxed_in": "PBE", "starting_structure": "a measured one from the Crystallography Open Database"}, "notes_on_the_results": {"notes": ["Optical vibrations at Γ in cm⁻¹: 365 (×3). Its kinetic energy is 60% O and 40% Mg. In a polar crystal these are the transverse frequencies.", "Each element's frequency in cm⁻¹, if one of its atoms moved in every primitive cell, all in step, with the other atoms held, as a root mean square over sites and directions: Mg 230 and O 283. That leaves out the forces between an atom and its own copies, the nearest 3.0 Å away, so an atom that moved alone could be far faster. The root mean square of all the frequencies at Γ, with the three acoustic ones as zero, is 258 cm⁻¹."]}, "run_times": {"this_calculation": ["Our DFT code, PBE DFPT Γ-point phonons with their ground state (2 atoms, 432 k-points): 4 s on 4 vCPUs (Intel Xeon)."]}}